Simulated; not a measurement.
{"formula": "K2AgIn3Se6", "space_group": "C2/c", "property": "relaxed structure and ground state", "method": {"name": "r²SCAN+D4", "program": "dft", "in_general": "The crystal is relaxed with density functional theory in a plane-wave PAW code, using r²SCAN+D4, with spin. That is r²SCAN, a meta-GGA functional, with the D4 correction for dispersion forces. DFT starts from a learned potential's guess (PET-MAD or PET-OMat) where that lies near the starting structure, and from the starting structure too where the guess goes far. A few collinear magnetic orders are tried wherever a moment survives, and the relaxation keeps the starting symmetry unless such an order lowers it. All this is at 0 K, for perfectly ordered crystals, without zero-point energy, spin–orbit coupling or a Hubbard U. D4 adds an attraction between pairs of atoms, whose strength goes by their elements, their numbers of neighbours and their estimated charges, and a term for triples. For many elements the pairs' strength can change abruptly with the number of neighbours, which put steps of up to 40 meV per atom in the energies of their measured crystals as we scaled the cells. Such steps turned up with Be, Na, Mg, K, Ca, Cr, Mn, Fe, Co, Ni, Rb, Sr, Tc, Ru, Pd, In, Sn, Cs, Ba, Eu, Re, Os, Tl and Pb, though seldom with some of them. Smaller ones, of up to about 7 meV per atom, also turned up with some of the other elements, most often Mo and W."}, "notes": ["The dispersion term of r²SCAN+D4 can change abruptly with an atom's number of neighbours. As we scaled measured crystals' cells, this put steps of up to 12 meV per atom in the energies of some with K, and of up to 8 meV per atom in the energies of some with In. We didn't check this crystal or its elements' references for such a step. One could make its cell and energy wrong."], "values": {"volume_Å3_per_atom": 30.16, "density_g_per_cm3": 4.61, "formation_energy_eV_per_atom": -0.914, "band_gap_eV": 1.6, "least_direct_gap_eV": 1.6, "magnetic_order": "none"}, "structure": {"cell": {"a": 11.714, "b": 11.704, "c": 21.333, "beta": 98.13}, "sites": [["K", "8f", 0.0694, 0.177, 0.0836], ["K", "8f", 0.1542, 0.4506, 0.4163], ["Ag", "4e", 0, 0.0631, 0.25], ["Ag", "4e", 0, 0.5664, 0.25], ["In", "8f", 0.0357, 0.1847, 0.8899], ["In", "8f", 0.2133, 0.4364, 0.6109], ["In", "8f", 0.2467, 0.186, 0.75], ["Se", "8f", 0.0466, 0.3341, 0.538], ["Se", "8f", 0.1003, 0.4261, 0.1746], ["Se", "8f", 0.1174, 0.0538, 0.6738], ["Se", "8f", 0.1403, 0.2015, 0.3259], ["Se", "8f", 0.157, 0.0368, 0.9623], ["Se", "8f", 0.156, 0.3166, 0.8265]], "relaxed_in": "r²SCAN+D4", "starting_structure": "a calculated one from the Materials Project", "before_relaxation": {"space_group": "C2/c", "cell": {"a": 11.748, "b": 11.724, "c": 21.384, "beta": 98.1}, "sites": [["K", "8f", 0.0699, 0.1773, 0.0831], ["K", "8f", 0.1549, 0.4498, 0.4168], ["Ag", "4e", 0, 0.0625, 0.25], ["Ag", "4e", 0, 0.5653, 0.25], ["In", "8f", 0.0351, 0.1862, 0.8886], ["In", "8f", 0.2146, 0.4369, 0.6117], ["In", "8f", 0.2471, 0.186, 0.75], ["Se", "8f", 0.0483, 0.334, 0.5393], ["Se", "8f", 0.1006, 0.4261, 0.1748], ["Se", "8f", 0.1171, 0.0544, 0.6744], ["Se", "8f", 0.1397, 0.201, 0.3254], ["Se", "8f", 0.1564, 0.0385, 0.9609], ["Se", "8f", 0.1556, 0.3175, 0.8257]]}}, "notes_on_the_results": {"notes": ["Relaxed K₂AgIn₃Se₆: space group C2/c, 48 atoms in the primitive cell, 30.16 Å³ per atom, 4.61 g/cm³", "Neighbours: K1 and K2 have 7 Se at 3.31 to 3.68 Å. Ag1 and Ag2 have 4 Se at 2.65 to 2.68 Å [AgSe₄ tetrahedron, angles 105 to 118°]. In1, In2 and In3 have 4 Se at 2.57 to 2.61 Å [InSe₄ tetrahedron, angles 100 to 120°]. Se1 and Se5 have 2 In at 2.60 to 2.61 Å (105° apart) and 3 K at 3.31 to 3.68 Å. Se2, Se3, Se4 and Se6 have 2 In at 2.57 to 2.60 Å, 1 Ag at 2.65 to 2.68 Å and 2 K at 3.32 to 3.51 Å. The shortest K–Ag distance is 3.98 Å.", "Formation energy: −0.914 eV per atom, from bcc K (space group Im-3m), fcc Ag (space group Fm-3m), fcc In (space group Fm-3m, not its usual form) and trigonal Se (space group P3_121).", "Magnetism: no moments survive from a start with parallel spins.", "Band gap (r²SCAN+D4): 1.60 eV, direct, at Γ."]}, "run_times": {"this_calculation": ["The learned potential PET-MAD, first guess at the structure, which DFT may not use (48 atoms): 10 s on 4 vCPUs (AMD EPYC).", "r²SCAN+D4 single point, 2 runs (48 atoms): 28 s (9 k-points, spin-polarised) and 2.5 min (36 k-points) on 16 vCPUs.", "r²SCAN+D4 relaxation (48 atoms, 9 k-points, 6 steps): 1.9 min on 16 vCPUs (Intel Xeon).", "r²SCAN+D4 single point with band energies, 2 runs (48 atoms, 9 k-points): 33 s (bands at 5 k-points) and 58 s (bands at 40 k-points) on 16 vCPUs (Intel Xeon).", "Together these used 1.7 vCPU-hours."]}}